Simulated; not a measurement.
{"formula": "YSi2", "space_group": "P6/mmm", "property": "dilute substitutional solute", "of": {"solute": "Hf"}, "method": {"name": "r²SCAN supercell, relaxed in a fixed cell and corrected for its strain", "program": "dft", "known_error": "In pure non-magnetic metals, plain r²SCAN missed 22 measured heats of solution by 0.13 eV on average and up to 0.5, 32 changes of volume by 0.6 Å³ and up to 3.8, with transition metals' the worst, and 18 bindings with a vacancy by 0.07 eV and up to 0.2, and all three heats at saturation were 0.3 to 0.7 eV too high; no compound was checked."}, "notes": ["One atom of Hf took the place of one of Y or Si in a supercell of 48 atoms that repeats every 10.7 Å, and the atoms were relaxed in the fixed cell. Each of two unlike sites was calculated.", "No site between the atoms was calculated. Each relaxation kept its starting symmetry, so a lower form with less would have been missed. Zero-point motion and the entropy of vibrations are left out.", "The remaining notes are on the crystal's structure and ground state.", "A real form can lie above another if it is made at high pressure or temperature. DFT can also misrank two forms, as r²SCAN puts rutile above anatase, and hcp Co above bcc."], "values": {"replaces": "Y", "heat_of_solution_from_its_element_eV": -0.4, "chemical_potential_of_the_replaced_atom_for_that_heat_from_its_element_eV": -1.93, "heat_of_solution_at_saturation_eV": 1.31, "change_of_volume_Å3_per_solute_atom": -9.0, "strongest_binding_with_a_neighbouring_vacancy_that_is_not_rare_at_that_chemical_potential_eV": 0.21, "that_vacancy_is_of": "Si"}, "structure": {"cell": {"a": 4.066, "c": 4.002}, "sites": [["Y", "1a", 0, 0, 0], ["Si", "2d", "1/3", "2/3", 0.5]], "relaxed_in": "r²SCAN", "starting_structure": "a calculated one from the Materials Project"}, "ground_state": {"method": "r²SCAN", "program": "dft", "energy_above_hull_meV_per_atom": 96, "magnetic_order": "none"}, "notes_on_the_results": {"notes": ["Its heat of solution on Y is −0.40 eV, counted from hcp Hf (space group P6_3/mmc), so dissolving it gives off heat. That is for the growth of the host that favours the solute most, with a chemical potential, counted from the element at 0 K, of −1.93 eV for Y, in equilibrium with elemental Si. It would be 1.00 eV on Si, in the growth that favours each. At saturation the heat on Y is 1.31 eV, with chemical potentials, counted from the elements at 0 K, of −1.71 eV for Hf and −1.93 eV for Y, in equilibrium with elemental Si and solid HfSi from the Materials Project. The higher that is, the less dissolves. The host lies 96 meV per atom above its competing phases, which set the chemical potentials. Its own atoms' are on average that much higher, and one element's may be several times that, which would shift the heats.", "Relaxing moves the nearest atoms: 12 Si by 0.06 Å inwards on average. By the cell's stress and the host's bulk modulus, each atom of Hf would shrink the crystal by 9.0 Å³, or 47% of a mean atom's volume. For the fixed cell's strain, 0.02 eV has been taken off its energy there. No moment was put on the solute.", "Its binding energy with a vacancy of Si at 3.08 Å is 0.21 eV, so they attract. There the Hf, which is on Y, moves 0.11 Å away from the empty site. With other neighbours it is 0.38 eV for Y at 4.07 Å and −0.01 eV for Y at 4.00 Å. Each is counted from the solute and the vacancy in cells of their own, with every cell corrected for its strain. A lone vacancy takes −0.75 eV on Si and 1.31 eV on Y, in the growth for which the heat of solution is given. A kind that takes over 0.3 eV more than the cheapest is rare, and its binding doesn't count.", "The remaining notes are on the crystal's structure and ground state.", "Another structure of this formula, one from the Materials Project in space group I4_1/amd, lies 17 meV per atom below the crystal."]}, "run_times": {"this_property": ["Choice of a supercell: 3 s on 16 vCPUs (AMD EPYC).", "r²SCAN single point, 3 runs (3 atoms, 3,072 k-points): 8 to 15 s each on 4 vCPUs (AMD EPYC), summing to 38 s.", "r²SCAN single point, 9 runs (192 k-points): from 45 s (47 atoms) to 3.9 min (48 atoms) on 16 vCPUs (AMD EPYC), summing to 18 min.", "r²SCAN relaxation in a fixed cell, 14 runs (16 k-points): from 13 s (48 atoms, 4 steps) to 69 s (47 atoms, 12 steps) on 16 vCPUs (AMD EPYC), summing to 7.9 min.", "Together these used 7.0 vCPU-hours.", "Its runs, timed or not, include those on the perfect crystal, but not any shared ones behind its elements' energies and its competing phases."]}}